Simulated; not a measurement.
{"material": "amorphous Si₆₀Al₂₅B₁₅ oxynitride with 42% N", "nominal_atomic_percent": {"Al": 10.05, "B": 6.03, "N": 25.12, "O": 34.68, "Si": 24.12}, "how_its_cells_were_made": "The learned potential PET-MAD-S 1.6 cooled 6 melts of about 100 atoms (starting temperature 4000 to 4400 K) at 110 to 120 K/ps, with its pressure corrected to DFT's, to 45% of their starting temperature, and then to 300 K in a few ps. VASP, in r²SCAN+rVV10 without spin, then relaxed each glass's atoms and volume at 0 K. Springs kept the hot anions from pairing. So fast a quench leaves more disorder than a real glass has, and the composition may really crystallise or unmix.", "cell": "Number 5 of 6. One cell's values scatter about the glass's.", "atoms_in_the_cell": {"Al": 10, "B": 6, "N": 26, "O": 35, "Si": 25}, "structure": {"method": "A learned potential's quench, last relaxed in r²SCAN+rVV10 by our DFT code.", "cubic_cell_side_angstrom": 10.576, "positions_angstrom": {"Al": [[3.05, 2.42, 3.1], [3.91, 2.41, 5.72], [7.55, 10.53, 4.43], [7.13, 6.79, 0.81], [8.21, 2.26, 5.68], [2.19, 7.31, 3.29], [9.66, 5.79, 2.53], [9.88, 2.3, 2.72], [9.14, 0.61, 7.93], [3.62, 6.85, 8.61]], "B": [[4.83, 4.32, 4.03], [6.23, 4.61, 5.95], [5.78, 4.57, 1.6], [5.52, 1.04, 9.39], [1.92, 2.7, 7.59], [2.24, 8.07, 6.97]], "N": [[8.73, 1.93, 1.31], [1.21, 0.14, 4.99], [5.81, 9.89, 3.92], [3.33, 2.73, 7.47], [4.95, 7.24, 4.53], [5.36, 0.3, 8.15], [4.78, 4.75, 5.46], [9.29, 9.77, 0.7], [1.06, 3.6, 8.27], [9.88, 2.29, 4.62], [2.59, 9.5, 7.23], [10.31, 9.93, 7.26], [3.31, 7.14, 6.82], [7.74, 0.46, 6.28], [5.91, 5.4, 0.43], [3.13, 0.47, 2.88], [8.77, 5.85, 0.92], [3.88, 0.54, 5.62], [6.6, 7.33, 2.45], [5.08, 5.07, 2.83], [7.64, 5.61, 8.89], [4.7, 2.84, 3.93], [5.63, 9.07, 6.61], [0.57, 1.13, 1.63], [6.48, 3.34, 1.77], [6.79, 1.3, 9.96]], "O": [[9.19, 2.35, 7.32], [6.85, 3.42, 5.92], [9.47, 4.88, 7.15], [1.18, 1.65, 6.86], [3.22, 3.93, 9.87], [8.92, 10.25, 3.39], [5.08, 6.04, 8.42], [0.95, 4.67, 0.26], [2.2, 2.61, 4.69], [0.92, 7.65, 7.0], [3.92, 8.01, 9.86], [5.75, 1.1, 2.08], [2.65, 6.05, 4.4], [6.93, 5.75, 6.32], [10.4, 4.06, 2.49], [4.88, 9.45, 1.29], [3.64, 7.37, 2.01], [9.96, 1.04, 9.48], [8.88, 7.4, 6.99], [4.33, 1.64, 9.86], [2.76, 8.76, 4.17], [7.3, 8.12, 10.33], [7.32, 1.77, 4.02], [0.73, 9.2, 2.56], [2.36, 9.52, 0.74], [7.5, 8.27, 4.82], [9.42, 3.78, 9.58], [9.23, 7.78, 2.74], [9.8, 8.14, 9.21], [2.1, 6.14, 9.07], [0.98, 6.19, 2.41], [5.63, 3.63, 8.81], [2.5, 3.73, 2.17], [8.51, 5.81, 3.87], [7.96, 9.86, 8.57]], "Si": [[7.86, 7.26, 3.58], [8.22, 5.94, 7.29], [4.15, 2.98, 8.96], [3.67, 8.56, 0.72], [1.83, 4.65, 9.48], [5.85, 8.57, 5.01], [8.71, 5.1, 10.09], [6.73, 10.18, 7.38], [1.66, 10.43, 1.89], [10.12, 8.28, 7.6], [1.21, 10.42, 6.7], [8.57, 8.96, 9.93], [7.18, 2.09, 0.73], [6.12, 2.33, 3.11], [4.26, 10.14, 6.99], [1.23, 4.61, 1.83], [2.8, 10.33, 4.52], [6.0, 5.15, 9.32], [3.85, 6.31, 5.49], [5.09, 6.79, 2.91], [9.81, 0.86, 0.48], [4.93, 10.38, 2.59], [0.8, 1.8, 5.13], [9.94, 3.6, 8.04], [9.65, 9.31, 2.33]]}}, "density": {"method": "The volume that VASP's r²SCAN+rVV10 gave after the learned potential's quench.", "known_error": "It was 4% from the measured density (root mean square) in 45 oxide glasses and dense films.", "g_per_cm3": 2.75}, "thermal_conductivity": {"method": "Calculated by the harmonic theory of Allen and Feldman, in r²SCAN+rVV10 without spin, by our plane-wave PAW DFT code. That relaxed the cell's atoms again at its volume, to 0.003 eV/Å, and found its force constants by perturbation theory, at 500 eV and Γ. They were interpolated to 4×4×4 wavevectors, with the long-ranged forces of the Born charges. A mode's diffusivity sums its couplings to the others by the heat flux, and we gave that sum's delta function a Gaussian's standard deviation of 1.7 meV, which is four spacings of the lower half of the modes. The modes have Bose–Einstein statistics, and the structure is frozen at every temperature. Anharmonicity, the long free paths of sound waves, any electrons' heat and a film's interfaces are left out.", "known_error": "It usually reads low, and it failed its check on films. For about 55 bulk oxide glasses at room temperature, it gave a median 0.8 of the measured value, and 0.65 to 1.1 for eight in ten. About a quarter of those were measured as diffusivities, which we multiplied by our own heat capacities. For 19 oxide and nitride films the median was 0.8 too, but that range was 0.5 to 1.6, and it predicted the changes between one laboratory's films no better than assuming none. In–Zn and In–Ga–Zn oxides read 0.45 to 0.75, and no oxide of Hf or Zr could be checked. Other temperatures are nearly unchecked, and the cold values can be much lower still, as Si₃N₄'s was at 100 K.", "at_300_k_w_per_m_k": 1.07, "along_x_y_and_z_at_300_k_w_per_m_k": [1.14, 1.03, 1.03], "by_temperature_w_per_m_k": {"100 K": 0.424, "150 K": 0.658, "200 K": 0.835, "250 K": 0.967, "300 K": 1.07, "400 K": 1.2, "500 K": 1.29, "600 K": 1.34}}, "dielectric_response": {"method": "Perturbation theory in r²SCAN+rVV10 by our DFT code, on a shifted 2×2×2 mesh, with the ions' part from the harmonic modes at Γ. One soft mode can dominate that part in a cell.", "known_error": "These weren't themselves checked against measurements. In 356 oxide cells both constants were a median 2% above those of a method in VASP, whose static constant erred by about 25% against measured oxides. That one was 1.6 to 1.8 times too high for five of nine films with much La or Zr, and only 0.4 to 0.6 of the four highest measured constants, those of Nb₂O₅, SrTa₂O₆, LaLuO₃ and a bismuth borate.", "electronic_dielectric_constant": 3.12, "static_dielectric_constant": 7.09, "mean_born_charges_e": {"Al": 2.88, "B": 2.11, "N": -2.17, "O": -1.83, "Si": 3.16}}, "run_times": ["r²SCAN+rVV10 relaxation, perturbation theory with a field and Allen–Feldman sums in our DFT code (102 atoms): 392 s on 16 vCPUs (AMD EPYC)."]}